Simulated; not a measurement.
{"material": "C2/c Pd₅B₂(100) on I4/m Nb₅Te₄(110)", "family": "joints between two conductors", "design": {"substrate": "Nb5Te4", "film": "Pd5B2", "fit": 1}, "method": "One abrupt interface between two stoichiometric slabs in vacuum, at 0 K, with the film strained to the substrate. Indices are on the axes of each space group's standard setting. Each crystal was relaxed beforehand in r²SCAN+rVV10 in VASP. The learned potential PET-MAD ranked its faces and endings, and with D3 chose the arrangement, and but for magnetic metals and some other magnets set the film's thinning and inner displacements and each slab's far face, which DFT holds as they are. r²SCAN+rVV10 in our DFT code (PAW, 480 eV, dipole correction) relaxed up to 6 Å on each side of the interface, and the same atoms of each slab alone, for up to three pairs of endings. The values are those of the pair with the highest work of separation less the cost of its two cuts, which is the potential's less what the bare slabs gain in DFT.", "check_against_measurements": {"summary": "The works were compared with published values for 30 pairs. The 6 pairs of solid elements, whose values rest on estimated surface energies, were 0.27 J/m² off (root mean square), but the 24 of a metal on a carbide, nitride or boride, mostly measured as liquid drops and then raised by 28% (the median by which the solid metals' calculated surface energies exceed their liquids' measured surface tensions), were 1.3 J/m² too high on average, and their differences hardly beat predicting none (1.15 against 1.26 J/m²). The work functions of 41 faces, nearly all of elements, were 0.31 eV off, and 0.11 eV too low on average. Works between other compounds, and the distance, are unchecked. About a fifth of the library was added after this comparison: most of its magnets, ordered alloys and semimetals, every crystal of over 24 atoms, and those with Pr, Nd or a noble gas.", "properties": {"work of separation": {"bar": "missed, with an error in a change of 1.18 J/m², against a bar of 0.45 and 1.44 for predicting no change", "least_change_taken_as_resolved": "1.45 J/m²"}, "contact potential": {"bar": "missed, with an error in a change of 0.41 eV, against a bar of 0.30 and 0.82 for predicting no change", "least_change_taken_as_resolved": "0.45 eV"}}}, "warnings": ["Nothing tests how far the two crystals would react in time, or whether this interface could be grown. Other faces, endings or oxygen contents can give very different values."], "substrate": {"formula": "Nb5Te4", "space_group": "I4/m", "lattice_lengths_A": [10.336, 10.336, 3.685], "face": "(110)", "cells_in_the_ending": 1, "outer_planes_before_relaxing": "NbTe, Te at 0.9 Å, Nb at 2.0 Å, Nb at 2.5 Å", "on_the_relaxed_bare_face": "each element's outermost atom lies at a depth of 0.0 Å for Te and 0.7 Å for Nb", "bare_work_function_eV": 3.89}, "film": {"formula": "Pd5B2", "space_group": "C2/c", "lattice_lengths_A": [12.818, 4.963, 5.477], "face": "(100)", "cells_in_the_ending": 1, "outer_planes_before_relaxing": "Pd₂, Pd₂B₂ at 1.3 Å, Pd₂ at 2.7 Å", "on_the_relaxed_bare_face": "each element's outermost atom lies at a depth of 0.0 Å for Pd and 1.3 Å for B", "note": "The lattice lengths are the unstrained crystal's, and the bare levels the strained film's.", "bare_work_function_eV": 4.45}, "fit": "3 cells of Pd₅B₂(100) on 3 of Nb₅Te₄(110), with [011] along [1-1-1], in 80.8 Å² and 138 atoms; the film is strained by +2.0% and −2.9% in the plane and +0.8% along its normal", "values": {"work_of_separation_J_per_m2": 1.71, "shortest_distance_across_A": 2.5, "contact_potential_eV": 0.56}, "standard_errors": {"work_of_separation_J_per_m2": 0.04, "contact_potential_eV": 0.1}, "definitions": {"work_of_separation_J_per_m2": "The energy to part the interface into two relaxed slabs, with the film still strained.", "shortest_distance_across_A": "The shortest distance between an atom of the substrate and one of the film.", "contact_potential_eV": "The film's work function less the substrate's, on the bare faces that join.", "standard_errors": "Rough allowances for tied endings, a field in a slab, charge in r²SCAN's bands or a semimetal's gap on the k-mesh. They aren't statistical, and leave out the method's own error."}, "search": ["the learned potential PET-MAD, with D3's dispersion, relaxed 48 placings of 3 pairs of endings, and has a work of separation of 1.95 J/m² for this one", "Nb₅Te₄ ends, before relaxing and in one cell of its face, in NbTe, Te at 0.9 Å, Nb at 2.0 Å, Nb at 2.5 Å", "Pd₅B₂ ends, before relaxing and in one cell of its face, in Pd₂, Pd₂B₂ at 1.3 Å, Pd₂ at 2.7 Å"], "other_endings": ["in the same DFT with Pd₅B₂ ending in Pd₂, Pd₂B₂ at 1.4 Å, Pd₂ at 2.7 Å, which ranks 0.12 J/m² behind: contact potential +0.36 eV and work of separation 1.64 J/m², with a bare work function of 4.25 eV for Pd₅B₂ and Pd–Te nearest across (its joined cell's furthest atom, of B, moved 0.68 Å; less sure, for the start of a reaction or of mixing)", "in the same DFT with Pd₅B₂ ending in Pd₂B₂, Pd₂ at 1.5 Å, Pd₂ at 2.4 Å, which ranks 0.25 J/m² behind: contact potential +0.94 eV and work of separation 1.47 J/m², with a bare work function of 4.83 eV for Pd₅B₂ and B–Nb nearest across (its joined cell's furthest atom, of B, moved 0.51 Å)", "another pair of endings ties with the first, in this ranking or in the potential's alone, so its values could have come first"], "bonding": "shortest distance across 2.50 Å (Pd–Te, the film's atom first); contacts within 1.17 times their covalent radii and 0.7 Å of both atoms' shortest: Pd–Te 12.4 per nm² at 2.50–3.21 Å, Pd–Nb 9.9 per nm² at 2.70–3.28 Å", "structure": {"cell_A": [[-1.842, 7.309, 0.0], [-11.054, 0.0, 0.0], [0.0, 0.0, 40.32]], "symbols": "Te Nb Te Nb Nb Nb Te Nb Te Te Nb Te Nb Nb Nb Te Nb Te Te Nb Te Nb Nb Nb Te Nb Te Te Nb Te Nb Nb Nb Te Nb Te Te Nb Te Nb Nb Nb Te Nb Te Te Nb Te Nb Nb Nb Te Nb Te Pd Pd B B Pd Pd Pd Pd B B Pd Pd Pd Pd Pd Pd B B Pd Pd Pd Pd B B Pd Pd Pd Pd Pd Pd B B Pd Pd Pd Pd B B Pd Pd Pd Pd Pd Pd B B Pd Pd Pd Pd B B Pd Pd Pd Pd Pd Pd B B Pd Pd Pd Pd B B Pd Pd Pd Pd Pd Pd B B Pd Pd Pd Pd B B Pd Pd Pd Pd", "substrate_atoms": 54, "positions_from_the_learned_potential_A": [[-5.53, 1.66, 7.37], [-5.53, 6.93, 8.07], [-3.69, 4.81, 8.13], [-3.69, 2.36, 9.49], [-5.53, 0.1, 10.01], [-5.53, 5.1, 10.34], [-5.53, 2.59, 11.65], [-3.68, 0.5, 12.15], [-3.68, 5.67, 12.43], [-3.68, 1.64, 14.68], [-3.68, 6.81, 14.96], [-5.54, 4.74, 15.5], [-5.51, 2.19, 16.71], [-9.16, 7.24, 17.16], [-3.61, 4.92, 17.54], [-3.68, 2.45, 18.87], [-5.51, 0.34, 19.47], [-5.5, 5.42, 19.44], [-1.84, 1.66, 7.37], [-1.84, 6.93, 8.07], [-11.05, 4.81, 8.13], [-11.05, 2.36, 9.49], [-1.84, 0.1, 10.01], [-1.84, 5.1, 10.34], [-1.84, 2.59, 11.65], [-11.05, 0.5, 12.15], [-11.05, 5.67, 12.43], [-11.05, 1.64, 14.68], [-11.05, 6.81, 14.96], [-1.82, 4.72, 15.42], [-1.82, 2.22, 16.76], [-5.52, 7.26, 17.19], [-11.04, 4.96, 17.6], [-11.08, 2.47, 19.03], [-1.82, 0.36, 19.41], [-1.88, 5.58, 19.63], [-9.21, 1.66, 7.37], [-9.21, 6.93, 8.07], [-7.37, 4.81, 8.13], [-7.37, 2.36, 9.49], [-9.21, 0.1, 10.01], [-9.21, 5.1, 10.34], [-9.21, 2.59, 11.65], [-7.37, 0.5, 12.15], [-7.37, 5.67, 12.43], [-7.37, 1.64, 14.68], [-7.37, 6.81, 14.96], [-9.23, 4.72, 15.43], [-9.25, 2.2, 16.76], [-1.88, 7.24, 17.13], [-7.48, 4.96, 17.6], [-7.35, 2.45, 18.87], [-9.23, 0.39, 19.17], [-9.26, 5.58, 19.76], [-4.52, 2.58, 32.89], [-6.7, 0.7, 32.95], [-4.75, 0.54, 32.43], [-5.71, 4.23, 32.46], [-6.63, 5.95, 31.6], [-7.15, 3.09, 31.62], [-5.35, 1.22, 30.45], [-4.83, 4.05, 30.46], [-7.38, 6.84, 29.17], [-6.05, 2.94, 29.16], [-3.05, 2.2, 29.06], [-7.77, 1.73, 29.04], [-4.74, 4.06, 27.79], [-5.37, 1.29, 27.76], [-7.07, 3.14, 26.59], [-6.63, 6.0, 26.66], [-7.02, 0.93, 26.28], [-4.05, 2.4, 26.31], [-4.64, 4.1, 25.06], [-5.34, 1.36, 25.05], [-7.86, 1.78, 24.14], [-2.9, 2.11, 24.13], [-5.46, 4.92, 22.95], [-4.24, 1.05, 22.9], [-5.5, 2.76, 22.62], [-7.82, 7.21, 22.49], [-3.04, 2.1, 21.41], [-7.78, 1.69, 21.38], [-0.22, 0.14, 32.89], [-4.25, 5.57, 32.95], [-2.29, 5.41, 32.43], [-1.42, 1.8, 32.46], [-2.33, 3.51, 31.6], [-2.85, 0.66, 31.62], [-2.89, 6.09, 30.45], [-0.53, 1.61, 30.46], [-3.08, 4.4, 29.17], [-1.75, 0.51, 29.16], [-11.65, 7.07, 29.06], [-5.32, 6.61, 29.04], [-0.44, 1.62, 27.79], [-2.91, 6.17, 27.76], [-2.78, 0.71, 26.6], [-2.32, 3.58, 26.61], [-4.59, 5.81, 26.31], [-12.64, 7.28, 26.34], [-11.43, 1.66, 25.08], [-2.9, 6.26, 25.06], [-5.49, 6.66, 24.23], [-11.46, 6.96, 24.31], [-1.23, 2.46, 22.88], [-1.86, 5.99, 23.14], [-1.19, 0.36, 22.53], [-3.4, 4.72, 22.54], [-11.59, 6.93, 21.67], [-5.32, 6.68, 21.6], [-8.82, 5.02, 32.89], [-11.0, 3.13, 32.95], [-9.05, 2.97, 32.43], [-10.01, 6.67, 32.46], [-9.09, 1.08, 31.6], [-11.45, 5.53, 31.62], [-9.65, 3.65, 30.45], [-9.13, 6.49, 30.46], [-9.84, 1.97, 29.17], [-10.34, 5.38, 29.16], [-7.35, 4.63, 29.06], [-12.07, 4.17, 29.04], [-9.04, 6.49, 27.79], [-9.66, 3.73, 27.76], [-11.38, 5.56, 26.64], [-9.06, 1.15, 26.64], [-11.32, 3.39, 26.29], [-8.34, 4.82, 26.3], [-8.9, 6.51, 25.06], [-9.65, 3.77, 25.05], [-1.11, 4.24, 24.1], [-7.2, 4.51, 24.14], [-8.03, 0.06, 22.9], [-8.41, 3.4, 22.78], [-9.73, 5.11, 22.6], [-10.16, 2.23, 22.66], [-7.21, 4.56, 21.43], [-11.94, 3.88, 21.37]], "relaxed_positions_A": [[-5.53, 1.66, 7.37], [-5.53, 6.93, 8.07], [-3.69, 4.81, 8.13], [-3.69, 2.36, 9.49], [-5.53, 0.1, 10.01], [-5.53, 5.1, 10.34], [-5.53, 2.59, 11.65], [-3.68, 0.5, 12.15], [-3.68, 5.67, 12.43], [-3.68, 1.64, 14.68], [-3.68, 6.81, 14.96], [-5.56, 4.76, 15.6], [-5.51, 2.21, 16.72], [-9.15, 7.25, 17.18], [-3.56, 4.91, 17.57], [-3.66, 2.48, 18.88], [-5.48, 0.38, 19.49], [-5.47, 5.46, 19.44], [-1.84, 1.66, 7.37], [-1.84, 6.93, 8.07], [-11.05, 4.81, 8.13], [-11.05, 2.36, 9.49], [-1.84, 0.1, 10.01], [-1.84, 5.1, 10.34], [-1.84, 2.59, 11.65], [-11.05, 0.5, 12.15], [-11.05, 5.67, 12.43], [-11.05, 1.64, 14.68], [-11.05, 6.81, 14.96], [-1.8, 4.72, 15.45], [-1.82, 2.21, 16.76], [-5.53, 7.28, 17.21], [-11.04, 5.05, 17.65], [-11.08, 2.58, 19.04], [-1.74, 0.45, 19.41], [-1.91, 5.59, 19.69], [-9.21, 1.66, 7.37], [-9.21, 6.93, 8.07], [-7.37, 4.81, 8.13], [-7.37, 2.36, 9.49], [-9.21, 0.1, 10.01], [-9.21, 5.1, 10.34], [-9.21, 2.59, 11.65], [-7.37, 0.5, 12.15], [-7.37, 5.67, 12.43], [-7.37, 1.64, 14.68], [-7.37, 6.81, 14.96], [-9.23, 4.73, 15.5], [-9.23, 2.2, 16.78], [-1.89, 7.24, 17.13], [-7.53, 4.96, 17.69], [-7.34, 2.44, 18.9], [-9.33, 0.45, 19.18], [-9.26, 5.69, 19.85], [-4.52, 2.6, 32.93], [-6.7, 0.71, 32.99], [-4.75, 0.55, 32.47], [-5.71, 4.25, 32.5], [-6.63, 5.97, 31.64], [-7.15, 3.11, 31.66], [-5.35, 1.23, 30.48], [-4.83, 4.07, 30.5], [-7.38, 6.86, 29.21], [-6.04, 2.96, 29.2], [-3.05, 2.22, 29.1], [-7.77, 1.75, 29.08], [-4.74, 4.07, 27.83], [-5.36, 1.31, 27.8], [-7.08, 3.16, 26.61], [-6.63, 6.01, 26.68], [-7.03, 0.96, 26.3], [-4.05, 2.42, 26.32], [-4.67, 4.1, 25.1], [-5.33, 1.34, 25.08], [-7.84, 1.77, 24.14], [-2.92, 2.12, 24.14], [-5.48, 4.91, 22.97], [-4.23, 1.04, 22.9], [-5.5, 2.73, 22.67], [-7.83, 7.16, 22.58], [-2.98, 2.09, 21.42], [-7.79, 1.68, 21.39], [-0.22, 0.16, 32.93], [-4.25, 5.59, 32.99], [-2.29, 5.43, 32.47], [-1.41, 1.82, 32.5], [-2.33, 3.53, 31.64], [-2.85, 0.67, 31.66], [-2.89, 6.11, 30.48], [-0.53, 1.63, 30.5], [-3.08, 4.42, 29.21], [-1.75, 0.53, 29.2], [-11.65, 7.09, 29.1], [-5.31, 6.63, 29.08], [-0.44, 1.64, 27.83], [-2.91, 6.18, 27.8], [-2.8, 0.73, 26.63], [-2.32, 3.59, 26.64], [-4.6, 5.84, 26.33], [-12.65, 7.3, 26.37], [-11.45, 1.66, 25.12], [-2.9, 6.23, 25.1], [-5.46, 6.66, 24.23], [-11.47, 6.98, 24.33], [-1.22, 2.45, 22.91], [-1.86, 5.96, 23.17], [-1.22, 0.32, 22.65], [-3.42, 4.68, 22.61], [-11.57, 6.9, 21.71], [-5.34, 6.7, 21.61], [-8.82, 5.04, 32.93], [-11.0, 3.15, 32.99], [-9.04, 2.99, 32.47], [-10.01, 6.69, 32.5], [-9.09, 1.1, 31.64], [-11.45, 5.55, 31.66], [-9.65, 3.67, 30.48], [-9.13, 6.51, 30.5], [-9.83, 1.99, 29.21], [-10.34, 5.4, 29.2], [-7.35, 4.65, 29.1], [-12.07, 4.19, 29.08], [-9.04, 6.51, 27.83], [-9.66, 3.75, 27.8], [-11.39, 5.58, 26.67], [-9.06, 1.16, 26.67], [-11.33, 3.42, 26.29], [-8.36, 4.83, 26.32], [-8.94, 6.5, 25.1], [-9.62, 3.72, 25.08], [-1.08, 4.23, 24.13], [-7.21, 4.53, 24.15], [-8.03, 0.04, 22.95], [-8.4, 3.37, 22.8], [-9.71, 5.07, 22.64], [-10.17, 2.18, 22.67], [-7.18, 4.53, 21.43], [-11.93, 3.88, 21.4]], "largest_force_eV_per_A": 0.053}, "run_times": ["structure search with the learned potential PET-MAD and D3 (138 atoms): 268 s on 16 vCPUs (AMD EPYC).", "r²SCAN+rVV10 relaxation of a slab in our DFT code, 7 runs (54 to 138 atoms): 77 to 519 s each on 16 vCPUs (Intel Xeon).", "r²SCAN+rVV10 single point of a slab in our DFT code, 7 runs (54 to 138 atoms): 84 to 498 s each on 16 vCPUs (Intel Xeon)."]}